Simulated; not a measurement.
{"formula": "BaNiAl6", "space_group": "P4/mmm", "property": "orbital make-up of the electronic states", "method": {"name": "r²SCAN, with Löwdin's projections of the states", "program": "our DFT code", "known_error": "In our tests on 61 crystals, our DFT code and VASP agreed within 0.05 eV on a centre and 1 point on a share nine times in ten, but another choice of orbitals often changes a share by 10 to 60% of itself, and typically moves a centre by 0.1 eV, or by 0.3 for an early metal's d and 0.7 for a metal's p."}, "notes": ["Our DFT code projects the states on free atoms' orbitals, made orthogonal by Löwdin's method, and our own script averages over energy, so counts and shares are approximate.", "A shell's centre is the mean energy of the middle 80% of its filled states, over all its element's atoms, and its marks are the means around their 10% and 90% points. Its count includes its share of the bonds, so a formally empty shell has one too.", "Energies are from the Fermi level, and states are counted down to −12 eV, or −17 for Ba 5p and Al 3p. A shell may have gaps between its marks, so its centre is a mean and needn't be a level. Weight in a distant band can pull a mark far out, and the centre too.", "Densities of states are of both spins, and are converged to about 5%, except beside narrow peaks and in dips. Those at the Fermi level are averaged over about 0.1 eV, so beside a steep edge they take in its tail.", "The rest of the states lies in shells that aren't named, such as most elements' outer s, or in no orbital, as between the atoms. Most metals' empty p shells aren't projected on, so their neighbours' counts and shares take in part of that weight.", "The empty d shell of Ba is projected on for the shares, and not for the counts.", "The d shell of Ba is wide enough to take in part of the neighbours' states, so its weight at the Fermi level can be too high.", "These states are calculated without spin–orbit coupling, which would split Ba 5p."], "values": {"filled_shells": {"Ba 5p": {"electrons_per_atom": 5.9, "centre_eV": -13.19, "lower_mark_eV": -13.5, "upper_mark_eV": -11.2}, "Ni 3d": {"electrons_per_atom": 8.9, "centre_eV": -2.06, "lower_mark_eV": -3.1, "upper_mark_eV": -1.1}, "Al 3p": {"electrons_per_atom": 2.3, "centre_eV": -2.96, "lower_mark_eV": -7.3, "upper_mark_eV": -0.6}}, "states_at_the_fermi_level_per_eV_per_atom": 0.26, "mean_states_per_eV_per_atom_in_ranges_from_the_fermi_level": {"−1.5 to 0 eV": 0.59, "−0.3 to 0 eV": 0.34, "0 to 0.3 eV": 0.24, "0 to 1.5 eV": 0.25}, "shares_at_the_fermi_level_percent": {"Al 3p": 64, "Ba 5d": 17, "Ni 3d": 8, "the rest": 11}, "states_at_the_fermi_level_per_eV_per_atom_of_its_element": {"Ba 5d": 0.36, "Ni 3d": 0.17, "Al 3p": 0.23}}, "structure": {"cell": {"a": 4.326, "c": 8.47}, "sites": [["Ba", "1a", 0, 0, 0], ["Ni", "1b", 0, 0, 0.5], ["Al", "2h", 0.5, 0.5, 0.1579], ["Al", "4i", 0, 0.5, 0.3454]], "relaxed_in": "r²SCAN", "starting_structure": "a calculated one from the Alexandria database"}, "ground_state": {"method": "r²SCAN", "program": "our DFT code", "energy_above_hull_meV_per_atom": 68, "magnetic_order": "none"}, "notes_on_the_results": {"notes": ["Within 1.5 eV of the Fermi level the density of states, per eV and atom and averaged over about 0.1 eV, is highest (1.02) at −1.40 eV. Within 1.5 eV of the Fermi level it is lowest (0.19) at +0.85 eV."]}, "run_times": {"this_property": ["Our DFT code, r²SCAN single point with density of states, 2 runs (8 atoms, 320 k-points, 1,800-point k-mesh for the density of states): 9 to 10 s each on 16 vCPUs (AMD EPYC).", "Of these, the runs added for the analysis of the shells (methods run: r²SCAN) used 2.7 vCPU-minutes.", "Of these, the runs added for the analysis of the Fermi level (methods run: r²SCAN) used 2.4 vCPU-minutes.", "A calculation may also rest on runs that weren't added for it."]}}